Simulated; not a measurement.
{"formula": "MgSc2I6", "space_group": "C2/m", "property": "band gap", "method": {"name": "HSE06, without phonons or spin–orbit coupling, but for the values that name the coupling", "program": "dft", "known_error": "We have no test on such magnets, and in our tests on 44 magnetic insulators of 3d metals HSE06 missed the measured gap by 0.7 eV on average."}, "notes": ["Whether the gap is direct is judged in the zone of the magnetic cell, which is twice as large as the crystal's primitive cell and folds its bands.", "That is with the moments along c, and is only an estimate, since a magnet's band edges may be other states in the two methods.", "The remaining notes are on the crystal's structure and ground state.", "r²SCAN+rVV10 can choose the wrong magnetic order, or give one to a crystal that really has none."], "caution": "The crystal's structure or ground state is in some doubt; see the notes after the results.", "values": {"band_gap_eV": 0.44, "gap_type": "direct", "least_direct_gap_eV": 0.44, "band_gap_with_spin_orbit_eV": 0.42, "sizes_of_the_largest_moments_within_atomic_spheres_μB": {"Sc": 0.6}}, "structure": {"cell": {"a": 15.735, "b": 4.062, "c": 10.043, "beta": 108.92}, "sites": [["Mg", "2a", 0, 0, 0], ["Sc", "4i", 0.315, 0, 0.6362], ["I", "4i", 0.0381, 0, 0.3053], ["I", "4i", 0.3174, 0, 0.3482], ["I", "4i", 0.3631, 0, 0.9612]], "relaxed_in": "r²SCAN+rVV10", "starting_structure": "a calculated one from the Alexandria database"}, "ground_state": {"method": "r²SCAN+rVV10", "program": "dft", "energy_above_hull_meV_per_atom": 1, "band_gap_eV": 0.17, "band_gap_with_spin_orbit_eV": 0.15, "magnetic_order": "antiferromagnetic", "kind_of_order_is_decided_in_this_method": false}, "notes_on_the_results": {"notes": ["The gap with spin–orbit coupling is HSE06's, less the 0.02 eV that the coupling takes from the gap in r²SCAN+rVV10 on this structure.", "The coupling changes the ground state's gap by at most a third, and on average narrows its direct gaps by under a third of the least one, so the bands are taken not to be inverted by it.", "The remaining notes are on the crystal's structure and ground state.", "The magnetic order is undecided, since the lowest states are too close to rank with confidence.", "The ground state's band edges weren't searched for again with spin–orbit coupling, so its gap with that may be too wide."]}, "run_times": {"this_property": ["HSE06 single point with band energies, 2 runs (18 atoms, 15 k-points, spin-polarised): 89 s (bands at 8 k-points) and 1.9 min (bands at 14 k-points) on 16 vCPUs (AMD EPYC)."]}}